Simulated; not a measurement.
{"formula": "La5Ni2Bi", "space_group": "I4/mcm", "property": "plasma frequency and Fermi velocity", "method": {"name": "r²SCAN", "program": "The DFT code and BoltzTraP2 26.3.1", "known_error": "In our tests on 28 metals, its plasma frequencies missed the measured ones by 13% in the median and were mostly too high, most of all in the magnets Fe and FeSn, at 1.7 and 2.6 times the measured."}, "notes": ["BoltzTraP2 interpolated the bands from 851 irreducible k-points. The sums over the Fermi surface are at 300 K, without spin–orbit coupling. The plasma frequency is Drude's, unscreened. All electrons are taken to have one mean free path λ, which isn't calculated. Correlations that make electrons heavier are left out.", "These are the figures of the magnetic order that is given, and can change much with that order."], "caution": "The crystal's structure or ground state is in some doubt; see the notes after the results.", "structure": {"cell": {"a": 8.149, "c": 13.975}, "sites": [["La", "4c", 0, 0, 0], ["La", "16l", 0.1527, 0.6527, 0.1337], ["Ni", "8h", 0.3599, 0.8599, 0], ["Bi", "4a", 0, 0, 0.25]], "relaxed_in": "r²SCAN", "starting_structure": "a calculated one from the Alexandria database"}, "values": {"plasma_frequency_eV": 2.09, "rms_fermi_velocity_1e5_m_per_s": 2.4, "resistivity_times_mean_free_path_1e-16_ohm_m2": 29.3, "lowest_plasma_frequency_eV": 1.9, "highest_plasma_frequency_eV": 2.18, "resistivity_times_mean_free_path_along_best_axis_1e-16_ohm_m2": 27.1, "resistivity_times_mean_free_path_along_worst_axis_1e-16_ohm_m2": 35.2, "spin_polarisation_of_current_percent": 2}, "ground_state": {"method": "r²SCAN", "program": "dft", "energy_above_hull_meV_per_atom": 57, "magnetic_order": "ferromagnetic"}, "notes_on_the_results": {"notes": ["The plasma frequency is 2.18 eV in the ab plane and 1.90 along c, with a root mean square of 2.09.", "The resistivity times λ is 27.1 × 10⁻¹⁶ Ω m² in the ab plane and 35.2 along c, with a harmonic mean of 29.3.", "The mean plasma frequency is 1.50 eV for the majority spin and 1.46 eV for the minority spin, which add in squares. In these sums the two spins have 0.41 and 0.43 states per eV and atom, with root-mean-square velocities of 2.45 and 2.35 × 10⁵ m/s. With one relaxation time, the current's spin polarisation is 2%, in favour of the majority spin.", "The remaining notes are on the crystal's structure and ground state.", "DFT often gives a metal weak moments that the real one lacks, so this one's may not be real."]}, "run_times": {"this_property": ["r²SCAN single point with band energies, 10 runs (16 atoms, 200 k-points, spin-polarised): from 37 s (bands at 50 k-points) to 5.7 min (bands at 425 k-points) on 16 vCPUs, summing to 26 min.", "BoltzTraP2, band interpolation and Boltzmann transport, 5 runs (16 atoms, 25 bands): from 5 s (27 irreducible k-points) to 12 s (851 irreducible k-points) on 4 vCPUs (AMD EPYC), summing to 32 s.", "Together these used 6.9 vCPU-hours."]}}